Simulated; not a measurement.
{"film": "Rh", "face": "Rh(111)", "precursor": "Rh(acac)(cod)", "co_reactants": ["(CH3)3CNH2"], "abbreviations": {"Hacac": "acetylacetone (enol), C5H8O2", "acac": "acetylacetonate, C5H7O2", "cod": "1,5-cyclooctadiene, C8H12"}, "about": "A calculated cycle of thermal atomic layer deposition (ALD), in growth on one face of the film itself, so it says nothing of nucleation on another material. Its values are calculated, and use a measurement only where they say so. The precursor and the process may never have been tried, and volatility wasn't calculated. * marks an adsorbed species, (g) a gas and (s) a solid. Formulas show which atoms are joined, and no multiple bonds.", "caveat": "In rev-vdW-DF2's tests of this slab with Cl, CO and an adatom, a finer k-mesh than the energies' moved an energy of adsorption by up to 0.01 eV (0.6%), a wider cell (where the site was the same) by 0.04 eV (2.1%), and more held layers by 0.06 eV (3.0%), where the percentages are of those energies' mean size. The clean slab has no moment in rev-vdW-DF2, but r²SCAN+rVV10 has a magnetic state that is 3 meV an atom lower, which isn't used.", "series": ["Thermal ALD on Rh(111) with (CH3)3CNH2, in which the metal's precursor changes", "Thermal ALD on Rh(111) from Rh(acac)(cod), in which the co-reactant changes", "Thermal ALD from Rh(acac)(cod) and (CH3)3CNH2, in which the film or its face changes"], "conditions": "Rh(acac)(cod) at 10 Pa for 2 s, then (CH3)3CNH2 at 100 Pa for 10 s, each followed by 5 s in vacuum.", "method": {"slab": "The slab was cut from the crystal at rev-vdW-DF2's lattice (a = 3.811 Å), and is 6.6 Å thick, with its lowest 50% of atoms held.", "dft": "Plane-wave PAW DFT in our DFT code. Each adsorbed fragment and each step was calculated alone on a slab about 11 to 14 Å wide. Learned potentials proposed poses and paths, and rev-vdW-DF2 gave the structures and the adsorbates' harmonic vibrations. r²SCAN+rVV10, optB88-vdW and RPBE are single points on those. optB88-vdW is close kin to rev-vdW-DF2, so their agreement shows little. RPBE has no dispersion, and can leave a molecule unbound on those structures, which acts as a false barrier to its landing, so its kinetics means little for bulky precursors.", "network": "The steps were listed by rule: the loss of each ligand, the scissions of small fragments, chosen transfers of H and of ligands, and the ways to volatile products. A step outside that list may be faster. A metal complex or silane that any of our cycles doses is taken only in the pose in which it lands, even where a step makes it on the face. Some have a form that is lower by 0.2 to about 2 eV, so such a step can be far too slow. A larger ligand breaks down only by the one or two routes that a rough search with the learned potential PET-MAD found easiest, and takes H in one order. That choice matters: for one Ru precursor, adding other cycles' carbon fragments cut the growth 7 to 600 times, and the precursor's own deposition thousands of times.", "rates": "Harmonic transition-state theory, on the adsorbates' own modes less a saddle's lowest, with those under 50 cm⁻¹ raised to that, and ideal gases with their full entropy. There's no tunnelling, and equivalent paths count once. Diffusion and a molecule's landing in its adsorbed state are assumed to have no barrier. An atom joins or leaves a solid, with no barrier, as a bare adatom. On a flat face a lone one usually lies well above the solid, so the last ligand may leave more easily at a real step or island. A metal atom can also do so with one of the face's O, as at a kink, and in a further run with one halogen. Either can give etching, which may or may not be real. Where DFT's layers of a compound film's own elements, or of Al or Zn, gather into islands, atoms also pass straight between those and the solids, which can speed etching as well as growth, though a step's values are a lone adatom's. Other atoms first have to leave theirs.", "simulation": "Our own mean-field rate equations, with 15 sites a nm² and nothing fitted to measurements, ran from the clean face for up to 100 cycles. Residues can go on building up for thousands, so even a growth that isn't marked as still changing may later fall, or stop. By-products never return, one with a metal, Si or B but no C or H leaves no faster than its vapour pressure in that functional allows (where it isn't also a reactant, and the calculated solids and 100 Pa of O2 can make it up; RPBE's is often many powers of ten above the others', and can give false etching), and the face keeps its structure. In a cycle, residues stay on top and block the face, and a solid that their chemical potentials favour is only noted. The precursor was also run by itself, on the steps that all its cycles on this face share, and once more with its metal's carbides, nitrides, oxides and phosphides free to grow and one atomic layer of the film within reach. Any carbon of its own can also become graphite, with no barrier, in a third such run, and in no other. In those three its own O, and its N except on a nitride, are crowded as its other fragments are. No other solid has a surface of its own, so the model can miss the growth of an oxide that ends a real window. The cycles ended sooner only where they repeated exactly, or were very slow to integrate. Any others are marked as still changing if their deposit varied by over 5% plus 0.005 atoms a nm² in the last 30, unless they swing. A swing's mean can depend on the time steps. Bare foreign adatoms that are under 1e-20 a site name no solid, unless the face also holds islands of them, or bare carbon chains.", "crowding": "A fragment's binding weakens as in DFT's layers of it, or of one with the same two or more atoms other than H, and steeply beyond the densest, which a small cell can make too sharp for a large ligand. Any other, and NH3, is raised by the layer's spreading pressure times its van der Waals footprint, and if it's volatile by at most its binding. Any attraction in DFT's layers is left out, unless single atoms gather into islands. A gas with a calculated vapour pressure counts as volatile above 1e-4 Pa, a sharp switch that can itself start or stop the growth. Only this cycle's own layers lend their curves, so another cycle on this face may crowd the same fragment differently. A molecule that may lie on top of the layer takes almost no room, so one that evaporates slowly can pile up past a layer. A metal complex's saddle is raised as its reactants are, and any other by the mean of its two sides. There are no hydrogen bonds between unlike species, so NH3 and H2O are hindered too much. In 5678 of our rev-vdW-DF2 calculations of a fragment or a saddle in a layer of another, made after this rule was chosen, the mean rise was 0.52 eV, and 0.80 eV by this rule, whose mean error was 0.50 eV (77% of the rises' mean size). 40% of those layers were of O, CO, Cl or F, and 75% on pure metals. A full layer can jam, since a step's products need their whole size in it, which can give a false lack of growth. Growth can be very sensitive to those sizes: making one residue 7% smaller cut one cycle's a hundredfold, and giving fragments that differ only in H their own sizes, in place of one, moved some onsets by over 200 K, in several functionals alike. The model also assumes that H crowds only H, that bare metal atoms crowd only each other, that a co-reactant's own O, N, halogen, Si, B, Al or Zn species crowd only each other (but for O beside a halide or oxide precursor), and that all the rest crowd each other. In DFT's layers those groups do crowd each other. The assumption stands in for a real layer's defects and for reactions on top of it, so the groups' amounts can add up to more than a real face holds. One further run has a single group. Where a layer was calculated in two cells, and its lone fragment binds more strongly in the wider one than in the narrower, that gain counts as part of the crowding here, also for the fragments that take its curve, and so isn't in the printed steps."}, "checks_against_measurements": ["This model missed our pass mark against published processes (70% of each outcome right, and temperatures within 50 K, better than guessing their median and 75% in order). So did an earlier version, whose cases guided its changes. It ran at its own doses, on flat faces, and is fitted to no case, but wasn't built blind to any. Growth counted, self-limited or not, at any temperature that the paper tried, unless one foreign solid stayed favoured. The figures are rev-vdW-DF2's. Its new cases are too few for a pass. Of 6 processes that grew the metal, it grew it in 3, but all of those are just old cases with one more dose. In 6 that grew an oxide or a nitride, it grew no metal, but nothing else either. For 7 precursors, its temperatures of decomposition were a mean 219 K from the published ones (42% of the absolute temperature; +162 K with its sign), or 120 K (23%; +40 K) if their carbon can become graphite, against 85 K for guessing their median. Many of the published ones are only upper bounds, and one is disputed. On the old cases, which are no test of the changes, it grew the metal in 19 of the 24 that did (RPBE in 4, and rev-vdW-DF2 in 2 if every adsorbate crowds every other), and wrongly in 3 of the 11 that didn't. It was off by 78 K (16%; +58 K) in 18 lowest reported temperatures of growth, against 47 K for guessing, and by 267 K (50%; +255 K) in 8 of decomposition, or 126 K (24%; +37 K) with graphite, against 86 K. Temperatures outside 50 to 650 °C count as those ends, and without graphite 9 of the 15 precursors didn't decompose below 650 °C. Most of the processes that grew the metal burn the ligands of Ru, Rh or Ir, and none confirms the model's growth from a chloride, or of a silicide or an aluminide.", "Against the tabulated enthalpies of 26 whole reactions of 12 precursors (halides, carbonyls and RuO₄), for each molecule of precursor, the mean absolute error was 1.57 eV (47% of the mean size) in rev-vdW-DF2, 1.59 (47%) in r²SCAN+rVV10, 1.94 (57%) in optB88-vdW and 1.76 (52%) in RPBE. Every one was too far uphill in every method, so the methods' spread doesn't show this error. VASP repeated three of them in all but RPBE, and was a further 0.05 to 0.36 eV uphill (2% to 13% of the error). In rev-vdW-DF2, 93 differences between them of over 0.3 eV (5.1 on average) were 15% off, and 95% had the right sign. So rev-vdW-DF2 missed our pass mark (0.5 eV and 15%). For 3 that burn two precursors' ligands, the mean absolute error was 5.53 eV (8.9% of the mean size) in rev-vdW-DF2, 4.46 (7.1%) in r²SCAN+rVV10, 5.67 (9.1%) in optB88-vdW and 4.88 (7.8%) in RPBE. So rev-vdW-DF2 missed our pass mark (the same).", "Against 15 barriers of small molecules on Ru, Rh, Ir and NiAl, derived from measurements (three are those of functionals that match molecular beams, one of them RPBE), the mean absolute error was 0.41 eV (46% of the mean size) in rev-vdW-DF2, 0.50 (55%) in r²SCAN+rVV10, 0.35 (39%) in optB88-vdW and 0.16 (18%) in RPBE. On average rev-vdW-DF2 put the 7 from the gas 0.56 eV (77%) too low, the 5 splittings on the surface 0.29 eV (31%) too low and the 3 recombinations 0.28 eV (22%) too high. In rev-vdW-DF2, 29 differences between them of over 0.2 eV (0.87 on average) were 58% off, and 86% had the right sign. So rev-vdW-DF2 missed our pass mark (0.2 eV and 25%, with differences under 50% off and 85% right in sign). RPBE met it. Trends between faces are barely tested. No measured case had a halogen, a precursor or a large ligand, or was on Mo or a silicide.", "Against 9 binding energies of H, O and small molecules on Ru, Rh and Ir, derived from measurements, the mean absolute error was 0.33 eV (29% of the mean size) in rev-vdW-DF2, 0.49 (43%) in r²SCAN+rVV10, 0.33 (29%) in optB88-vdW and 0.29 (25%) in RPBE. In rev-vdW-DF2, all of them were too strong. RPBE's error is mostly that of NH₃ and two alkanes, which it binds too weakly or not at all. In rev-vdW-DF2, 7 differences between them of over 0.2 eV (0.61 on average) were 25% off, and 100% had the right sign. So rev-vdW-DF2 missed our pass mark (0.2 eV and 25%, with differences under 50% off and 85% right in sign). Trends between faces are barely tested. No measured case had a halogen, a precursor or a large ligand, or was on Mo or a compound."], "this_network": {"fragments": 131, "steps": {"with a saddle": 187, "with an estimated top": 3}, "layers": 18}, "how_steps_are_given": "Each functional's list is the reaction energy and the barrier (electronic, in eV), and log10 of the rate constant per second at 200, 300 and 400 °C. All are for the bare face, and count from reactants that lie apart, so crowding changes them. A rate is the constant times each reactant's coverage, and a landing's is for one site at its dose's pressure. The bonds and the prefactor are rev-vdW-DF2's, and the prefactor goes with the electronic barrier at 300 °C. The lists of fastest steps rank only scissions, chosen transfers and desorption, and not additions or most other reverse steps, which may be faster.", "cycle": {"simulation": "rev-vdW-DF2's at 400 °C", "outcome": "no growth of Rh, with solid C favoured", "route": "A closed route for one unit of film, which doesn't run at any useful rate. It's pieced together from the commonest steps in any of that simulation's cycles, with a preference for taking up a co-reactant and for ordinary by-products.", "net": {"reaction": "Rh(acac)(cod)(g) + 3/4 (CH3)3CNH2(g) → Rh(s) + 15/4 CH3CHCH2(g) + 2 CH2CO(g) + 3/4 HCN(g)", "electronic energy, and free energy at 200, 300 and 400 °C with each gas at 1 bar, in eV": {"rev-vdW-DF2": [5.26, 0.36, -0.55, -1.45], "r²SCAN+rVV10": [5.79, 0.9, -0.01, -0.91], "optB88-vdW": [5.1, 0.21, -0.7, -1.6], "RPBE": [3.53, -1.36, -2.27, -3.17]}, "agreement": "The functionals agree on the sign at 300 °C, where they differ by up to 2.26 eV, or 256% of its mean size.", "by_other_methods": {"about": "Enthalpy at 298 K, partly from measurement. The gases and the solid's free atoms are in each method, in Gaussians, with rev-vdW-DF2's vibrations. The atoms condense by their elements' measured enthalpies of sublimation (CRC Handbook, 2000), and a compound forms from its elements in rev-vdW-DF2. It has no spin–orbit coupling, whose lowering of a heavy atom would put deposition further downhill. No rate or simulation uses it. Against the tabulated enthalpies of 12 reductions of gaseous halides and oxides by H₂, the mean absolute error was 0.46 eV (20% of the mean size) in ωB97M-V, 0.55 (23%) in ωB97M(2) and 0.35 (15%) in CCSD(T). So ωB97M-V missed our pass mark (0.5 eV and 15%). On the 26 reactions by which the slabs' methods were checked, the mean absolute error was 0.72 eV (21% of the mean size) in ωB97M-V, 0.85 (25%) in ωB97M(2) and 0.32 (9.4%) in CCSD(T). On the 3 that burn ligands, the mean absolute error was 1.68 eV (2.7% of the mean size) in ωB97M-V, 1.68 (2.7%) in ωB97M(2) and 0.32 (2.1%) in CCSD(T) (on the 1 that gave a value). No scored case had Rh or Ir.", "enthalpy_at_25_°C_eV": {"CCSD(T)": 4.61, "ωB97M-V": 4.19, "ωB97M(2)": 4.82}}}, "doses": [{"dose": "Rh(acac)(cod)", "sum": "Rh(acac)(cod)(g) + 21/4 CCHCHCHCCHCHC* + 3/4 CH3C(C)C* → Rh(s) + 15/4 CH3CHCH2(g) + 2 CH2CO(g) + 21/2 CCHCHC* + 3/8 C2*", "steps": [{"step": "Rh(acac)(cod)(g) → Rh(acac)(cod)*", "rev-vdW-DF2": [-2.69, 0.0, 3.7, 3.6, 3.6], "r²SCAN+rVV10": [-3.38, 0.0, 3.7, 3.6, 3.6], "optB88-vdW": [-2.74, 0.0, 3.7, 3.6, 3.6], "RPBE": [0.5, 0.5, -8.7, -7.8, -7.1]}, {"step": "Rh(acac)(cod)* → Rh(cod)* + acac*", "rev-vdW-DF2": [0.01, 0.35, 10.0, 10.7, 11.2], "r²SCAN+rVV10": [0.12, 0.48, 8.7, 9.6, 10.3], "optB88-vdW": [0.04, 0.36, 9.9, 10.6, 11.1], "RPBE": [-0.37, 0.08, 12.9, 13.1, 13.1], "bonds_at_the_saddle": "Rh–O 3.06 Å", "log10_prefactor": 13.8}, {"step": "Rh(cod)* → Rh(cyclo[CH2CH2CHCHCH2CHCHCH])* + H*", "rev-vdW-DF2": [0.12, 0.98, 3.3, 4.9, 6.0], "r²SCAN+rVV10": [0.09, 0.9, 4.1, 5.5, 6.6], "optB88-vdW": [0.18, 1.06, 2.4, 4.2, 5.4], "RPBE": [0.2, 1.36, -0.8, 1.5, 3.2], "bonds_at_the_saddle": "C–H 1.18 Å", "log10_prefactor": 13.5}, {"step": "Rh(cyclo[CH2CH2CHCHCH2CHCHCH])* → Rh* + cyclo[CH2CH2CHCHCH2CHCHCH]*", "note": "Its top is the highest of several saddles.", "rev-vdW-DF2": [0.19, 1.14, 1.4, 3.3, 4.5], "r²SCAN+rVV10": [-0.02, 1.01, 2.8, 4.4, 5.5], "optB88-vdW": [0.3, 1.21, 0.6, 2.6, 4.0], "RPBE": [1.02, 1.96, -7.3, -4.0, -1.6], "bonds_at_the_saddle": "Rh–C 2.02 Å", "log10_prefactor": 13.3}, {"step": "cyclo[CH2CH2CHCHCH2CHCHCH]* → cyclo[CH2CHCHCHCH2CHCHCH]* + H*", "rev-vdW-DF2": [-0.43, 0.4, 9.9, 10.5, 10.9], "r²SCAN+rVV10": [-0.5, 0.38, 10.1, 10.6, 11.0], "optB88-vdW": [-0.34, 0.5, 8.9, 9.6, 10.2], "RPBE": [-0.25, 0.55, 8.4, 9.2, 9.8], "bonds_at_the_saddle": "C–H 1.48 Å", "log10_prefactor": 14.0}, {"step": "cyclo[CH2CHCHCHCH2CHCHCH]* → cyclo[CCHCH2CHCHCHCH2CH]* + H*", "rev-vdW-DF2": [0.06, 0.55, 8.6, 9.4, 10.0], "r²SCAN+rVV10": [0.03, 0.55, 8.5, 9.3, 9.9], "optB88-vdW": [0.13, 0.62, 7.8, 8.7, 9.4], "RPBE": [0.11, 0.61, 7.9, 8.8, 9.5], "bonds_at_the_saddle": "C–H 1.62 Å", "log10_prefactor": 14.2}, {"step": "cyclo[CCHCH2CHCHCHCH2CH]* → cyclo[CCCH2CHCHCHCH2CH]* + H*", "rev-vdW-DF2": [-0.12, 0.45, 9.4, 10.1, 10.5], "r²SCAN+rVV10": [-0.14, 0.46, 9.3, 10.0, 10.4], "optB88-vdW": [-0.06, 0.51, 8.8, 9.5, 10.1], "RPBE": [-0.08, 0.5, 8.9, 9.6, 10.1], "bonds_at_the_saddle": "C–H 1.57 Å", "log10_prefactor": 14.0}, {"step": "cyclo[CCCH2CHCHCHCH2CH]* → cyclo[CCCH2CHCHCCH2CH]* + H*", "rev-vdW-DF2": [-0.08, 0.58, 8.2, 9.0, 9.6], "r²SCAN+rVV10": [-0.11, 0.59, 8.0, 8.9, 9.5], "optB88-vdW": [0.08, 0.73, 6.6, 7.7, 8.5], "RPBE": [0.13, 0.79, 6.0, 7.2, 8.1], "bonds_at_the_saddle": "C–H 1.52 Å", "log10_prefactor": 14.1}, {"step": "cyclo[CCCH2CHCHCCH2CH]* → cyclo[CCCH2CHCHCCHCH]* + H*", "rev-vdW-DF2": [-0.29, 0.53, 9.0, 9.7, 10.3], "r²SCAN+rVV10": [-0.36, 0.49, 9.4, 10.1, 10.6], "optB88-vdW": [-0.18, 0.66, 7.6, 8.6, 9.3], "RPBE": [-0.19, 0.64, 7.9, 8.8, 9.5], "bonds_at_the_saddle": "C–H 1.49 Å", "log10_prefactor": 14.4}, {"step": "cyclo[CCCH2CHCHCCHCH]* → cyclo[CCCHCHCCHCHCH]* + H*", "rev-vdW-DF2": [-0.32, 0.69, 7.0, 8.1, 8.8], "r²SCAN+rVV10": [-0.42, 0.64, 7.4, 8.4, 9.2], "optB88-vdW": [-0.28, 0.76, 6.1, 7.4, 8.3], "RPBE": [-0.28, 0.75, 6.2, 7.5, 8.3], "bonds_at_the_saddle": "C–H 1.48 Å", "log10_prefactor": 14.1}, {"step": "cyclo[CCCHCHCCHCHCH]* → CCHCHCHCCHCHC*", "rev-vdW-DF2": [-0.56, 0.98, 3.1, 4.8, 6.1], "r²SCAN+rVV10": [-0.74, 0.96, 3.2, 4.9, 6.2], "optB88-vdW": [-0.52, 1.02, 2.5, 4.4, 5.7], "RPBE": [-0.53, 1.0, 2.8, 4.6, 5.9], "bonds_at_the_saddle": "C–C 1.95 Å", "log10_prefactor": 13.4}, {"step": "acac* → CH3C(O)CHC(CH2)O* + H*", "rev-vdW-DF2": [-0.29, 0.39, 10.5, 11.1, 11.4], "r²SCAN+rVV10": [-0.41, 0.32, 11.2, 11.6, 11.9], "optB88-vdW": [-0.25, 0.46, 9.8, 10.4, 10.9], "RPBE": [-0.26, 0.43, 10.1, 10.7, 11.2], "bonds_at_the_saddle": "C–H 1.42 Å", "log10_prefactor": 14.5}, {"step": "CH3C(O)CHC(CH2)O* → CH2C(O)CHC(CH2)O* + H*", "rev-vdW-DF2": [-0.4, 0.26, 10.7, 10.9, 11.1], "r²SCAN+rVV10": [-0.52, 0.2, 11.3, 11.4, 11.6], "optB88-vdW": [-0.29, 0.39, 9.3, 9.8, 10.2], "RPBE": [-0.12, 0.52, 7.9, 8.7, 9.2], "bonds_at_the_saddle": "C–H 1.44 Å", "log10_prefactor": 13.2}, {"step": "CH2C(O)CHC(CH2)O* → CH2C(O)CHC(CH)O* + H*", "rev-vdW-DF2": [0.54, 1.13, 3.2, 5.1, 6.4], "r²SCAN+rVV10": [0.63, 1.24, 2.0, 4.1, 5.5], "optB88-vdW": [0.62, 1.2, 2.4, 4.4, 5.8], "RPBE": [0.38, 0.99, 4.7, 6.3, 7.4], "bonds_at_the_saddle": "C–H 1.58 Å", "log10_prefactor": 15.0}, {"step": "CH2C(O)CHC(CH)O* → CH2C(O)CHCO* + CH*", "rev-vdW-DF2": [-0.68, 0.52, 7.8, 8.7, 9.4], "r²SCAN+rVV10": [-0.86, 0.52, 7.8, 8.7, 9.4], "optB88-vdW": [-0.59, 0.6, 7.0, 8.1, 8.8], "RPBE": [-0.45, 0.65, 6.4, 7.6, 8.4], "bonds_at_the_saddle": "C–C 1.82 Å", "log10_prefactor": 13.3}, {"step": "CCHCHCHCCHCHC* → CHCHCHC* + CCHCHC*", "times": "25/4", "rev-vdW-DF2": [0.26, 1.37, -0.4, 2.1, 3.9], "r²SCAN+rVV10": [0.2, 1.45, -1.3, 1.3, 3.2], "optB88-vdW": [0.35, 1.34, -0.1, 2.3, 4.1], "RPBE": [0.24, 1.23, 1.1, 3.3, 4.9], "bonds_at_the_saddle": "C–C 1.98 Å", "log10_prefactor": 14.1}, {"step": "CH2C(O)CHCO* → CH2C(CH)O* + CO*", "rev-vdW-DF2": [-0.26, 0.82, 5.4, 6.9, 7.9], "r²SCAN+rVV10": [-0.28, 0.91, 4.4, 6.1, 7.3], "optB88-vdW": [-0.23, 0.81, 5.5, 7.0, 8.0], "RPBE": [-0.44, 0.6, 7.7, 8.8, 9.6], "bonds_at_the_saddle": "C–C 1.83 Å", "log10_prefactor": 14.1}, {"step": "CH2C(CH)O* → CH2C(C)O* + H*", "rev-vdW-DF2": [-0.1, 0.45, 10.3, 10.9, 11.4], "r²SCAN+rVV10": [-0.17, 0.56, 9.1, 10.0, 10.6], "optB88-vdW": [-0.02, 0.47, 10.1, 10.8, 11.3], "RPBE": [-0.04, 0.23, 12.6, 12.9, 13.1], "bonds_at_the_saddle": "C–H 1.55 Å", "log10_prefactor": 14.9}, {"step": "CH2C(C)O* → CH2CO* + C*", "rev-vdW-DF2": [-0.29, 0.55, 8.4, 9.3, 10.0], "r²SCAN+rVV10": [-0.39, 0.65, 7.3, 8.5, 9.3], "optB88-vdW": [-0.27, 0.54, 8.5, 9.4, 10.1], "RPBE": [-0.27, 0.39, 10.1, 10.8, 11.2], "bonds_at_the_saddle": "C–C 1.99 Å", "log10_prefactor": 14.2}, {"step": "CH3C(C)C* → CH3CC* + C*", "times": "3/4", "rev-vdW-DF2": [0.06, 1.07, 2.7, 4.6, 6.0], "r²SCAN+rVV10": [-0.09, 1.06, 2.7, 4.7, 6.0], "optB88-vdW": [0.11, 1.07, 2.7, 4.6, 6.0], "RPBE": [0.15, 1.09, 2.4, 4.4, 5.8], "bonds_at_the_saddle": "C–C 2.13 Å", "log10_prefactor": 14.0}, {"step": "CHCHCHC* → CCHCHC* + H*", "times": "25/4", "rev-vdW-DF2": [-0.25, 0.33, 10.8, 11.2, 11.5], "r²SCAN+rVV10": [-0.31, 0.3, 11.0, 11.4, 11.7], "optB88-vdW": [-0.21, 0.38, 10.2, 10.7, 11.1], "RPBE": [-0.23, 0.36, 10.4, 10.9, 11.3], "bonds_at_the_saddle": "C–H 1.57 Å", "log10_prefactor": 14.1}, {"step": "CCHCHC* → CHCHC* + C*", "times": "2", "rev-vdW-DF2": [0.54, 1.53, -2.7, 0.0, 2.0], "r²SCAN+rVV10": [0.39, 1.54, -2.8, 0.0, 1.9], "optB88-vdW": [0.56, 1.56, -3.1, -0.3, 1.7], "RPBE": [0.59, 1.58, -3.3, -0.4, 1.6], "bonds_at_the_saddle": "C–C 2.08 Å", "log10_prefactor": 13.5}, {"step": "CHCHC* → CHC* + CH*", "times": "2", "rev-vdW-DF2": [-0.07, 1.14, 2.0, 4.1, 5.5], "r²SCAN+rVV10": [-0.16, 1.19, 1.5, 3.6, 5.1], "optB88-vdW": [0.0, 1.17, 1.7, 3.8, 5.2], "RPBE": [-0.01, 1.18, 1.6, 3.7, 5.2], "bonds_at_the_saddle": "C–C 2.00 Å", "log10_prefactor": 14.1}, {"step": "CO* + CH* → CHCO*", "rev-vdW-DF2": [1.19, 1.43, -1.9, 0.8, 2.6], "r²SCAN+rVV10": [1.33, 1.53, -3.0, -0.2, 1.8], "optB88-vdW": [1.13, 1.45, -2.1, 0.6, 2.5], "RPBE": [1.11, 1.42, -1.8, 0.8, 2.7], "bonds_at_the_saddle": "C–C 1.59 Å", "log10_prefactor": 13.3}, {"step": "CH* → C* + H*", "rev-vdW-DF2": [0.28, 1.03, 3.5, 5.2, 6.4], "r²SCAN+rVV10": [0.17, 0.98, 3.9, 5.6, 6.8], "optB88-vdW": [0.35, 1.09, 2.8, 4.6, 5.9], "RPBE": [0.37, 1.1, 2.7, 4.5, 5.9], "bonds_at_the_saddle": "C–H 1.61 Å", "log10_prefactor": 14.2}, {"step": "CHCO* + H* → CH2CO*", "rev-vdW-DF2": [0.17, 0.66, 5.8, 7.1, 8.0], "r²SCAN+rVV10": [0.14, 0.7, 5.4, 6.8, 7.7], "optB88-vdW": [0.12, 0.67, 5.8, 7.1, 8.0], "RPBE": [0.26, 0.65, 5.9, 7.2, 8.1], "bonds_at_the_saddle": "C–H 1.54 Å", "log10_prefactor": 13.0}, {"step": "CH2CO* → CH2CO(g)", "times": "2", "rev-vdW-DF2": [1.78, 1.78, -0.5, 2.7, 4.9], "r²SCAN+rVV10": [2.08, 2.08, -3.7, 0.0, 2.6], "optB88-vdW": [1.71, 1.71, 0.2, 3.3, 5.4], "RPBE": [0.81, 0.81, 9.8, 11.2, 12.1], "log10_prefactor": 18.3}, {"step": "CH* + C* → CHC*", "rev-vdW-DF2": [0.45, 1.33, -1.1, 1.3, 3.1], "r²SCAN+rVV10": [0.57, 1.42, -2.1, 0.5, 2.4], "optB88-vdW": [0.45, 1.31, -1.0, 1.5, 3.2], "RPBE": [0.42, 1.3, -0.8, 1.6, 3.3], "bonds_at_the_saddle": "C–C 2.29 Å", "log10_prefactor": 13.0}, {"step": "CHC* + H* → CH2C*", "times": "3", "rev-vdW-DF2": [-0.33, 0.87, 4.1, 5.7, 6.8], "r²SCAN+rVV10": [-0.25, 0.92, 3.5, 5.2, 6.4], "optB88-vdW": [-0.46, 0.87, 4.0, 5.7, 6.8], "RPBE": [-0.49, 0.85, 4.3, 5.9, 7.0], "bonds_at_the_saddle": "C–H 1.48 Å", "log10_prefactor": 13.3}, {"step": "CH2C* + H* → CH3C*", "times": "3", "rev-vdW-DF2": [-0.23, 0.64, 6.2, 7.5, 8.4], "r²SCAN+rVV10": [-0.14, 0.68, 5.8, 7.1, 8.1], "optB88-vdW": [-0.3, 0.66, 6.1, 7.3, 8.2], "RPBE": [-0.42, 0.64, 6.3, 7.5, 8.4], "bonds_at_the_saddle": "C–H 1.61 Å", "log10_prefactor": 13.1}, {"step": "CH3C* + C* → CH3CC*", "times": "3", "rev-vdW-DF2": [0.58, 1.28, -0.8, 1.6, 3.3], "r²SCAN+rVV10": [0.7, 1.37, -1.7, 0.8, 2.6], "optB88-vdW": [0.57, 1.27, -0.6, 1.7, 3.4], "RPBE": [0.54, 1.26, -0.5, 1.8, 3.5], "bonds_at_the_saddle": "C–C 2.32 Å", "log10_prefactor": 12.9}, {"step": "CH3CC* + H* → CH3CCH*", "times": "15/4", "rev-vdW-DF2": [-0.28, 0.69, 6.1, 7.4, 8.3], "r²SCAN+rVV10": [-0.2, 0.75, 5.4, 6.9, 7.9], "optB88-vdW": [-0.4, 0.69, 6.1, 7.4, 8.3], "RPBE": [-0.37, 0.69, 6.1, 7.4, 8.3], "bonds_at_the_saddle": "C–H 1.60 Å", "log10_prefactor": 13.5}, {"step": "CH3CCH* + H* → CH3CHCH*", "times": "15/4", "rev-vdW-DF2": [0.45, 0.68, 5.4, 6.7, 7.7], "r²SCAN+rVV10": [0.5, 0.72, 5.0, 6.4, 7.4], "optB88-vdW": [0.41, 0.69, 5.3, 6.7, 7.6], "RPBE": [0.37, 0.68, 5.5, 6.8, 7.7], "bonds_at_the_saddle": "C–H 1.46 Å", "log10_prefactor": 12.7}, {"step": "CH3CHCH* + H* → CH3CHCH2*", "times": "15/4", "rev-vdW-DF2": [0.14, 0.57, 6.9, 8.1, 8.9], "r²SCAN+rVV10": [0.22, 0.63, 6.3, 7.6, 8.4], "optB88-vdW": [-0.01, 0.56, 7.0, 8.2, 8.9], "RPBE": [0.02, 0.57, 7.0, 8.1, 8.9], "bonds_at_the_saddle": "C–H 1.59 Å", "log10_prefactor": 13.1}, {"step": "CH3CHCH2* → CH3CHCH2(g)", "times": "15/4", "rev-vdW-DF2": [1.27, 1.27, 4.0, 6.2, 7.7], "r²SCAN+rVV10": [1.54, 1.54, 1.1, 3.8, 5.7], "optB88-vdW": [1.26, 1.26, 4.1, 6.3, 7.8], "RPBE": [0.29, 0.29, 13.0, 13.1, 13.1], "log10_prefactor": 17.4}, {"step": "2 C* → C2*", "times": "3/8", "rev-vdW-DF2": [0.73, 1.74, -5.2, -2.0, 0.2], "r²SCAN+rVV10": [0.9, 1.87, -6.6, -3.1, -0.7], "optB88-vdW": [0.69, 1.71, -4.9, -1.7, 0.5], "RPBE": [0.64, 1.68, -4.6, -1.5, 0.7], "bonds_at_the_saddle": "C–C 2.29 Å", "log10_prefactor": 13.3}, {"step": "Rh* → Rh(s)", "reaction_energy_eV": {"rev-vdW-DF2": -1.55, "r²SCAN+rVV10": -1.62, "optB88-vdW": -1.47, "RPBE": -1.36}}]}, {"dose": "(CH3)3CNH2", "sum": "3/4 (CH3)3CNH2(g) + 21/2 CCHCHC* + 3/8 C2* → 21/4 CCHCHCHCCHCHC* + 3/4 CH3C(C)C* + 3/4 HCN(g)", "steps": [{"step": "(CH3)3CNH2(g) → (CH3)3CNH2*", "times": "3/4", "rev-vdW-DF2": [-1.44, 0.0, 5.0, 4.9, 4.9], "r²SCAN+rVV10": [-1.67, 0.0, 5.0, 4.9, 4.9], "optB88-vdW": [-1.51, 0.0, 5.0, 4.9, 4.9], "RPBE": [-0.32, 0.0, 3.5, 3.2, 2.9]}, {"step": "(CH3)3CNH2* → CH3C(CH2)(CH3)NH2* + H*", "times": "3/4", "rev-vdW-DF2": [-0.02, 0.64, 6.9, 7.9, 8.6], "r²SCAN+rVV10": [-0.12, 0.6, 7.3, 8.2, 8.9], "optB88-vdW": [0.07, 0.75, 5.7, 6.9, 7.7], "RPBE": [0.28, 0.92, 4.0, 5.5, 6.5], "bonds_at_the_saddle": "C–H 1.52 Å", "log10_prefactor": 13.5}, {"step": "CH3C(CH2)(CH3)NH2* → CH3C(CH)(CH3)NH2* + H*", "times": "3/4", "rev-vdW-DF2": [-0.26, 0.33, 10.4, 10.8, 11.2], "r²SCAN+rVV10": [-0.33, 0.29, 10.8, 11.2, 11.4], "optB88-vdW": [-0.15, 0.44, 9.2, 9.9, 10.3], "RPBE": [-0.12, 0.47, 8.9, 9.6, 10.1], "bonds_at_the_saddle": "C–H 1.57 Å", "log10_prefactor": 13.7}, {"step": "CH3C(CH)(CH3)NH2* → CH3C(C)(CH3)NH2* + H*", "times": "3/4", "rev-vdW-DF2": [-0.3, 0.32, 10.7, 11.2, 11.4], "r²SCAN+rVV10": [-0.38, 0.29, 11.0, 11.4, 11.7], "optB88-vdW": [-0.2, 0.39, 9.9, 10.5, 10.9], "RPBE": [-0.22, 0.41, 9.8, 10.4, 10.8], "bonds_at_the_saddle": "C–H 1.53 Å", "log10_prefactor": 14.0}, {"step": "CH3C(C)(CH3)NH2* → CH3C(C)CH3* + NH2*", "times": "3/4", "rev-vdW-DF2": [-0.24, 1.06, 4.6, 6.4, 7.7], "r²SCAN+rVV10": [-0.32, 1.16, 3.5, 5.5, 6.9], "optB88-vdW": [-0.25, 0.97, 5.5, 7.2, 8.3], "RPBE": [-0.17, 0.96, 5.6, 7.2, 8.4], "bonds_at_the_saddle": "C–N 2.56 Å", "log10_prefactor": 15.7}, {"step": "CH3C(C)CH3* → CH3C(C)CH2* + H*", "times": "3/4", "rev-vdW-DF2": [0.03, 0.7, 6.5, 7.6, 8.4], "r²SCAN+rVV10": [-0.02, 0.69, 6.7, 7.7, 8.5], "optB88-vdW": [0.11, 0.8, 5.5, 6.8, 7.7], "RPBE": [0.2, 0.86, 4.8, 6.2, 7.2], "bonds_at_the_saddle": "C–H 1.54 Å", "log10_prefactor": 13.8}, {"step": "CH3C(C)CH2* → CH3C(C)CH* + H*", "times": "3/4", "rev-vdW-DF2": [-0.02, 0.52, 8.8, 9.6, 10.2], "r²SCAN+rVV10": [-0.12, 0.47, 9.4, 10.1, 10.6], "optB88-vdW": [0.09, 0.63, 7.6, 8.6, 9.3], "RPBE": [0.07, 0.61, 7.9, 8.8, 9.5], "bonds_at_the_saddle": "C–H 1.58 Å", "log10_prefactor": 14.2}, {"step": "CH3C(C)CH* → CH3C(C)C* + H*", "times": "3/4", "rev-vdW-DF2": [0.2, 0.72, 6.6, 7.7, 8.5], "r²SCAN+rVV10": [0.15, 0.72, 6.7, 7.8, 8.6], "optB88-vdW": [0.28, 0.81, 5.7, 7.0, 7.9], "RPBE": [0.26, 0.8, 5.8, 7.1, 8.0], "bonds_at_the_saddle": "C–H 1.63 Å", "log10_prefactor": 14.1}, {"step": "C2* → 2 C*", "times": "3/8", "rev-vdW-DF2": [-0.73, 1.01, 2.3, 4.2, 5.5], "r²SCAN+rVV10": [-0.9, 0.97, 2.8, 4.5, 5.8], "optB88-vdW": [-0.69, 1.02, 2.2, 4.1, 5.4], "RPBE": [-0.64, 1.04, 2.0, 3.9, 5.2], "bonds_at_the_saddle": "C–C 2.29 Å", "log10_prefactor": 13.0}, {"step": "NH2* → NH* + H*", "times": "3/4", "rev-vdW-DF2": [-0.28, 0.91, 5.2, 6.6, 7.6], "r²SCAN+rVV10": [-0.34, 0.91, 5.1, 6.5, 7.6], "optB88-vdW": [-0.22, 0.98, 4.4, 6.0, 7.1], "RPBE": [-0.19, 1.01, 4.0, 5.7, 6.8], "bonds_at_the_saddle": "N–H 1.41 Å", "log10_prefactor": 14.6}, {"step": "NH* → H* + N*", "times": "3/4", "rev-vdW-DF2": [0.08, 1.17, 2.4, 4.3, 5.7], "r²SCAN+rVV10": [-0.01, 1.18, 2.2, 4.2, 5.6], "optB88-vdW": [0.15, 1.23, 1.8, 3.8, 5.3], "RPBE": [0.13, 1.2, 2.0, 4.0, 5.4], "bonds_at_the_saddle": "N–H 1.46 Å", "log10_prefactor": 14.6}, {"step": "CCHCHC* + H* → CHCHCHC*", "times": "21/4", "rev-vdW-DF2": [0.25, 0.58, 7.1, 8.2, 9.0], "r²SCAN+rVV10": [0.31, 0.62, 6.7, 7.8, 8.7], "optB88-vdW": [0.21, 0.58, 7.0, 8.1, 8.9], "RPBE": [0.23, 0.59, 7.0, 8.1, 8.9], "bonds_at_the_saddle": "C–H 1.57 Å", "log10_prefactor": 13.3}, {"step": "CHCHCHC* + CCHCHC* → CCHCHCHCCHCHC*", "times": "21/4", "rev-vdW-DF2": [-0.26, 1.11, 1.0, 3.1, 4.6], "r²SCAN+rVV10": [-0.2, 1.25, -0.5, 1.9, 3.6], "optB88-vdW": [-0.35, 0.99, 2.3, 4.2, 5.5], "RPBE": [-0.24, 0.99, 2.3, 4.2, 5.5], "bonds_at_the_saddle": "C–C 1.98 Å", "log10_prefactor": 12.9}, {"step": "C* + H* → CH*", "times": "3/4", "rev-vdW-DF2": [-0.28, 0.74, 5.5, 6.9, 7.8], "r²SCAN+rVV10": [-0.17, 0.82, 4.7, 6.2, 7.3], "optB88-vdW": [-0.35, 0.74, 5.5, 6.9, 7.9], "RPBE": [-0.37, 0.73, 5.6, 7.0, 8.0], "bonds_at_the_saddle": "C–H 1.61 Å", "log10_prefactor": 13.4}, {"step": "CH* + N* → HCN*", "times": "3/4", "rev-vdW-DF2": [0.73, 1.59, -3.6, -0.6, 1.5], "r²SCAN+rVV10": [0.85, 1.72, -5.0, -1.8, 0.5], "optB88-vdW": [0.66, 1.6, -3.7, -0.7, 1.4], "RPBE": [0.63, 1.56, -3.2, -0.3, 1.7], "bonds_at_the_saddle": "C–N 1.80 Å", "log10_prefactor": 13.4}, {"step": "HCN* → HCN(g)", "times": "3/4", "rev-vdW-DF2": [1.53, 1.53, 0.9, 3.6, 5.5], "r²SCAN+rVV10": [1.79, 1.79, -1.9, 1.4, 3.6], "optB88-vdW": [1.42, 1.42, 2.1, 4.7, 6.4], "RPBE": [0.79, 0.79, 8.8, 10.2, 11.1], "log10_prefactor": 17.1}]}]}, "competing_reactions": {"fastest_steps_of_each_reactant_and_ligand": {"Rh(acac)(cod)*": [{"step": "Rh(acac)(cod)* → Rh(cod)* + acac*", "values": "as above"}, {"step": "Rh(acac)(cod)* → Rh(CH3C(O)CHC(CH2)O)(cod)* + H*", "rev-vdW-DF2": [-0.3, 0.44, 9.5, 10.1, 10.5], "r²SCAN+rVV10": [-0.43, 0.38, 10.1, 10.6, 11.0], "optB88-vdW": [-0.22, 0.55, 8.4, 9.2, 9.8], "RPBE": [-0.17, 0.55, 8.3, 9.1, 9.7], "bonds_at_the_saddle": "C–H 1.40 Å", "log10_prefactor": 14.0}, {"step": "Rh(acac)(cod)* → Rh(cyclo[CH2CH2CHCHCH2CHCHCH])(acac)* + H*", "rev-vdW-DF2": [-0.28, 0.74, 6.5, 7.6, 8.4], "r²SCAN+rVV10": [-0.43, 0.71, 6.8, 7.8, 8.6], "optB88-vdW": [-0.13, 0.89, 4.9, 6.2, 7.2], "RPBE": [0.23, 1.06, 3.1, 4.8, 6.0], "bonds_at_the_saddle": "C–H 1.54 Å", "log10_prefactor": 14.1}, {"step": "Rh(acac)(cod)* → Rh(acac)(cod)(g)", "rev-vdW-DF2": [2.69, 2.69, -8.6, -3.6, -0.1], "r²SCAN+rVV10": [3.38, 3.38, -16.0, -9.6, -5.2], "optB88-vdW": [2.74, 2.74, -9.2, -4.1, -0.5], "RPBE": [-0.5, 0.0, 13.0, 13.1, 13.1], "log10_prefactor": 20.0}], "(CH3)3CNH2*": [{"step": "(CH3)3CNH2* → CH3C(CH2)(CH3)NH2* + H*", "values": "as above"}, {"step": "(CH3)3CNH2* → (CH3)3CNH2(g)", "rev-vdW-DF2": [1.44, 1.44, 2.5, 5.0, 6.7], "r²SCAN+rVV10": [1.67, 1.67, 0.0, 3.0, 5.0], "optB88-vdW": [1.51, 1.51, 1.7, 4.4, 6.2], "RPBE": [0.32, 0.32, 13.0, 13.1, 13.1], "log10_prefactor": 17.6}], "acac*": [{"step": "acac* → CH3C(O)CHC(CH2)O* + H*", "values": "as above"}], "cod*": [{"step": "cod* → cyclo[CH2CH2CHCHCH2CHCHCH]* + H*", "rev-vdW-DF2": [-0.63, 0.23, 11.5, 11.7, 11.9], "r²SCAN+rVV10": [-0.7, 0.22, 11.5, 11.7, 11.9], "optB88-vdW": [-0.54, 0.31, 10.6, 11.0, 11.3], "RPBE": [-0.46, 0.35, 10.1, 10.6, 11.0], "bonds_at_the_saddle": "C–H 1.33 Å", "log10_prefactor": 13.7}, {"step": "cod* → cod(g)", "rev-vdW-DF2": [2.06, 2.06, -3.5, 0.4, 3.1], "r²SCAN+rVV10": [2.57, 2.57, -9.0, -4.1, -0.8], "optB88-vdW": [1.95, 1.95, -2.3, 1.3, 3.9], "RPBE": [-0.06, 0.0, 13.0, 13.1, 13.1], "log10_prefactor": 18.5}]}, "the_precursor_alone": {"about": "One dose and purge of the precursor on the clean face at 400 °C, in rev-vdW-DF2's simulation.", "gases_given_off_less_taken_up_per_nm2": {"H2(g)": 11, "CO(g)": 3.3, "Rh(acac)(cod)(g)": -1.7}, "left_on_each_nm2": {"CCHCHC*": 2.9, "CCHCHCHC*": 1.4}, "one_of_its_routes": "Rh(acac)(cod)(g) → Rh(s) + CCHCHCHC* + 3/2 CCHCHC* + 2 CO(g) + 13/2 H2(g)", "steps": [{"step": "Rh(acac)(cod)(g) → Rh(acac)(cod)*", "values": "as above"}, {"step": "Rh(acac)(cod)* → Rh(cod)* + acac*", "values": "as above"}, {"step": "Rh(cod)* → Rh(cyclo[CH2CH2CHCHCH2CHCHCH])* + H*", "values": "as above"}, {"step": "Rh(cyclo[CH2CH2CHCHCH2CHCHCH])* → Rh* + cyclo[CH2CH2CHCHCH2CHCHCH]*", "values": "as above"}, {"step": "cyclo[CH2CH2CHCHCH2CHCHCH]* → cyclo[CH2CHCHCHCH2CHCHCH]* + H*", "values": "as above"}, {"step": "cyclo[CH2CHCHCHCH2CHCHCH]* → cyclo[CCHCH2CHCHCHCH2CH]* + H*", "values": "as above"}, {"step": "cyclo[CCHCH2CHCHCHCH2CH]* → cyclo[CCCH2CHCHCHCH2CH]* + H*", "values": "as above"}, {"step": "cyclo[CCCH2CHCHCHCH2CH]* → cyclo[CCCH2CHCHCCH2CH]* + H*", "values": "as above"}, {"step": "cyclo[CCCH2CHCHCCH2CH]* → cyclo[CCCH2CHCHCCHCH]* + H*", "values": "as above"}, {"step": "cyclo[CCCH2CHCHCCHCH]* → cyclo[CCCHCHCCHCHCH]* + H*", "values": "as above"}, {"step": "cyclo[CCCHCHCCHCHCH]* → CCHCHCHCCHCHC*", "values": "as above"}, {"step": "acac* → CH3C(O)CHC(CH2)O* + H*", "values": "as above"}, {"step": "CH3C(O)CHC(CH2)O* → CH2C(O)CHC(CH2)O* + H*", "values": "as above"}, {"step": "CH2C(O)CHC(CH2)O* → CH2C(O)CHC(CH)O* + H*", "values": "as above"}, {"step": "CH2C(O)CHC(CH)O* → CH2C(O)CHCO* + CH*", "values": "as above"}, {"step": "CCHCHCHCCHCHC* → CCHCHCHC* + CHCHC*", "rev-vdW-DF2": [0.22, 1.32, 0.3, 2.7, 4.4], "r²SCAN+rVV10": [0.16, 1.37, -0.3, 2.2, 4.0], "optB88-vdW": [0.2, 1.28, 0.7, 3.0, 4.7], "RPBE": [0.06, 1.23, 1.3, 3.5, 5.1], "bonds_at_the_saddle": "C–C 2.01 Å", "log10_prefactor": 14.3}, {"step": "CH2C(O)CHCO* → CH2C(CH)O* + CO*", "values": "as above"}, {"step": "CH2C(CH)O* → CH2C(C)O* + H*", "values": "as above"}, {"step": "CH2C(C)O* → CH2CO* + C*", "values": "as above"}, {"step": "CH2CO* → CHCO* + H*", "rev-vdW-DF2": [-0.17, 0.5, 9.6, 10.3, 10.8], "r²SCAN+rVV10": [-0.14, 0.56, 8.9, 9.7, 10.3], "optB88-vdW": [-0.12, 0.55, 9.0, 9.8, 10.4], "RPBE": [-0.26, 0.4, 10.6, 11.2, 11.6], "bonds_at_the_saddle": "C–H 1.54 Å", "log10_prefactor": 14.7}, {"step": "CHCO* → CO* + CH*", "rev-vdW-DF2": [-1.19, 0.24, 11.0, 11.4, 11.7], "r²SCAN+rVV10": [-1.33, 0.2, 11.4, 11.8, 12.0], "optB88-vdW": [-1.13, 0.32, 10.1, 10.7, 11.0], "RPBE": [-1.11, 0.31, 10.2, 10.8, 11.1], "bonds_at_the_saddle": "C–C 1.59 Å", "log10_prefactor": 13.5}, {"step": "CO* → CO(g)", "times": "2", "rev-vdW-DF2": [2.1, 2.1, -5.7, -1.9, 0.7], "r²SCAN+rVV10": [2.3, 2.3, -7.8, -3.7, -0.8], "optB88-vdW": [2.0, 2.0, -4.6, -1.0, 1.5], "RPBE": [1.58, 1.58, -0.2, 2.7, 4.6], "log10_prefactor": 16.6}, {"step": "2 CH* → C2H2*", "times": "1/2", "rev-vdW-DF2": [0.46, 1.14, 0.6, 2.8, 4.3], "r²SCAN+rVV10": [0.57, 1.21, -0.1, 2.1, 3.7], "optB88-vdW": [0.4, 1.13, 0.7, 2.9, 4.4], "RPBE": [0.4, 1.13, 0.8, 2.9, 4.4], "bonds_at_the_saddle": "C–C 2.31 Å", "log10_prefactor": 12.8}, {"step": "C2H2* → CHC* + H*", "times": "1/2", "rev-vdW-DF2": [0.27, 0.97, 4.6, 6.2, 7.3], "r²SCAN+rVV10": [0.17, 0.93, 5.1, 6.6, 7.7], "optB88-vdW": [0.4, 1.09, 3.3, 5.1, 6.4], "RPBE": [0.39, 1.09, 3.3, 5.1, 6.4], "bonds_at_the_saddle": "C–H 1.61 Å", "log10_prefactor": 14.7}, {"step": "CHC* + CH* → CHCHC*", "times": "1/2", "rev-vdW-DF2": [0.07, 1.21, 0.1, 2.3, 3.9], "r²SCAN+rVV10": [0.16, 1.35, -1.4, 1.2, 2.9], "optB88-vdW": [0.0, 1.17, 0.5, 2.7, 4.2], "RPBE": [0.01, 1.19, 0.3, 2.5, 4.1], "bonds_at_the_saddle": "C–C 2.00 Å", "log10_prefactor": 13.0}, {"step": "CHCHC* + CH* → CHCHCHC*", "times": "1/2", "rev-vdW-DF2": [0.0, 0.92, 3.0, 4.7, 5.9], "r²SCAN+rVV10": [0.09, 1.05, 1.6, 3.6, 5.0], "optB88-vdW": [0.0, 0.94, 2.7, 4.5, 5.7], "RPBE": [0.01, 0.95, 2.7, 4.5, 5.7], "bonds_at_the_saddle": "C–C 1.94 Å", "log10_prefactor": 12.8}, {"step": "CHCHCHC* → CCHCHC* + H*", "times": "1/2", "values": "as above"}, {"step": "CHCHC* + C* → CCHCHC*", "rev-vdW-DF2": [-0.54, 0.99, 2.3, 4.2, 5.5], "r²SCAN+rVV10": [-0.39, 1.15, 0.7, 2.8, 4.3], "optB88-vdW": [-0.56, 1.0, 2.2, 4.1, 5.4], "RPBE": [-0.59, 0.99, 2.4, 4.2, 5.5], "bonds_at_the_saddle": "C–C 2.08 Å", "log10_prefactor": 12.9}, {"step": "2 H* → H2*, with no saddle by assumption", "times": "13/2", "note": "Many starts of H2* fell apart as they relaxed on the learned potential PET-MAD, so the simulation lets it split and rejoin with no saddle, beside any path that has one. DFT didn't test that.", "reaction_energy_eV": {"rev-vdW-DF2": 0.57, "r²SCAN+rVV10": 0.62, "optB88-vdW": 0.53, "RPBE": 0.53}}, {"step": "H2* → H2(g)", "times": "13/2", "rev-vdW-DF2": [0.47, 0.47, 9.4, 10.2, 10.7], "r²SCAN+rVV10": [0.65, 0.65, 7.4, 8.6, 9.3], "optB88-vdW": [0.39, 0.39, 10.3, 10.9, 11.3], "RPBE": [0.22, 0.22, 12.0, 12.3, 12.6], "log10_prefactor": 14.3}, {"step": "Rh* → Rh(s)", "values": "as above"}]}, "by_thermodynamics": {"about": "Each reactant's most favourable overall reaction by itself or with the film, whatever its rate, among the calculated solids and this network's gases, by rev-vdW-DF2's free energy at 300 °C.", "Rh(acac)(cod)": {"reaction": "Rh(acac)(cod)(g) → Rh(s) + 29/4 C(s) + CO2(g) + 19/4 CH4(g)", "electronic energy, and free energy at 200, 300 and 400 °C with each gas at 1 bar, in eV": {"rev-vdW-DF2": [-4.42, -7.87, -8.51, -9.13], "r²SCAN+rVV10": [-4.42, -7.87, -8.51, -9.14], "optB88-vdW": [-4.48, -7.93, -8.57, -9.19], "RPBE": [-4.36, -7.81, -8.45, -9.07]}, "agreement": "The functionals agree on the sign at 300 °C, where they differ by up to 0.12 eV, or 1% of its mean size."}, "(CH3)3CNH2": {"reaction": "(CH3)3CNH2(g) → 5/4 C(s) + 1/2 N2(g) + 11/4 CH4(g)", "electronic energy, and free energy at 200, 300 and 400 °C with each gas at 1 bar, in eV": {"rev-vdW-DF2": [-0.53, -2.19, -2.48, -2.77], "r²SCAN+rVV10": [-0.49, -2.15, -2.44, -2.73], "optB88-vdW": [-0.62, -2.29, -2.58, -2.87], "RPBE": [-0.92, -2.58, -2.88, -3.17]}, "agreement": "The functionals agree on the sign at 300 °C, where they differ by up to 0.44 eV, or 17% of its mean size."}}, "decomposition_in_the_gas": {"method": "Single points in Gaussian bases in our DFT code, on PBE0-D3(BJ) structures, for the single steps that a search with the learned potential OrbMol-v2 found likeliest. Saddles have transition-state theory's rates, and bonds that break without one a ceiling, from rejoining at every collision. The rates are for 10 Pa of the vapour in 100 Pa of N2, and are forward ones alone, so less is lost where the products rejoin. Surfaces, chains and routes of several steps aren't counted, and can be far faster. Against 5 measured rates of silanes' and aluminium alkyls' eliminations at high pressure, the rates were off by a mean factor of 18.1 in ωB97M-V, 19.8 in PBE0-D3(BJ) and 86.0 in r²SCAN-D4. As free-energy barriers, in ωB97M-V, 8 differences between them of over 0.2 eV (0.68 on average) were 29% off, and 100% had the right sign. So ωB97M-V missed our pass mark (tenfold, with differences under 50% off and 85% right in sign). No transition metal's rate was checked, nor the slowing at low pressure. These rates aren't in the simulation.", "Rh(acac)(cod)": {"fastest_at_400_°C": "Rh(acac)(cod) → Rh(CH3)(cod) + CH3C(O)CHCO", "doubts": ["A cyclic diene can pass its hydrogens to the metal and on to another ligand, or lose them as H2, in several steps, which the total lacks."], "log10 of a ceiling on the calculated channels' forward rate per second at 200, 300 and 400 °C": {"ωB97M-V": [-12.1, -6.2, -2.0], "PBE0-D3(BJ)": [-12.2, -6.2, -2.1], "r²SCAN-D4": [-12.0, -6.1, -1.9], "ωB97M(2)": [-13.1, -7.0, -2.7], "CCSD(T)": [-12.6, -6.6, -2.4]}}, "(CH3)3CNH2": {"fastest_at_400_°C": "(CH3)3CNH2 → CH3C(CH3)NH2 + CH3", "log10 of a ceiling on the calculated channels' forward rate per second at 200, 300 and 400 °C": {"ωB97M-V": [-17.9, -11.6, -7.0], "PBE0-D3(BJ)": [-16.1, -9.9, -5.6], "r²SCAN-D4": [-13.8, -7.9, -3.9], "ωB97M(2)": [-18.6, -12.3, -7.6], "CCSD(T)": [-18.3, -11.8, -7.1]}}}}, "simulated_growth": {"about": "Simulated every 25 °C. Growth is the metal's atoms a nm² in the last cycle, and counts from 0.15. It's unlimited, as in chemical vapour deposition, if it's over 30 or if a dose of the precursor by itself still deposits over a quarter as much after 200 to 1,900 s of it, on the shared steps, which lack any traps or routes that this cycle's add. That deposit may then still be changing, by tenfold or more. What one reactant deposits otherwise is named at about that share, and etching is a net loss of the metal. Such rates assume an endless supply of gas. Self-limited growth needn't be saturated, since the cycle may clear the residues that stop a reactant by itself. A window is where growth is self-limited, the metal's share of the deposit is within 9 at.% of the film's, the precursor doesn't go on depositing with its residues, and no foreign solid is named. One is named only if it's favoured at the end of every dose (in unlimited growth, of the precursor's), among the elements and the incomplete set of compounds, nearly all binary, that were calculated. The face also has to hold over one atom a nm² of each of its foreign elements, even if only in whole ligands, so a solid may be favoured within a window too. Of several, the one that gains most for each of its atoms is named, though another may be more stable. Where the cycles swing, and no solid passes that test in all of them, one that passes it in over half of them is named. All four functionals put every checked deposition from a halide, a carbonyl or RuO4 too far uphill, by about half of its enthalpy's mean size, so a lack of growth, or etching, may be false even where they agree.", "doubt": "The precursor's carbon has no sink in the model's main runs, so any that stays shuts the face, and limits the growth by assumption. A lack of deposition by the precursor alone, or a window's upper end, is therefore no sign that it's stable. In the other limit, if its carbon can also become graphite with no barrier, which may be too easy, the precursor alone first goes on depositing at 375 °C in rev-vdW-DF2. Only bare C atoms and chains become graphite, so any other fragments can jam the face, and delay that by over 100 K.", "rev-vdW-DF2": {"outcomes": {"50 to 650 °C": "no growth of Rh, with solid C favoured"}, "°C": [100, 150, 200, 250, 300, 350, 400], "Rh in a cycle": [0, 0, 0, 0, 0, 0, 0], "Rh from the precursor alone, with no sink for its carbon": [0, 0, 0, 0, 0, 0, 0], "Rh from the precursor alone, if its residues can form solids, and its carbon graphite, with no barrier": [0, 0, 0, 0, 0, 0, 2.6], "C left in broken ligands by its first dose": [12, 18, 19, 18, 18, 18, 18], "at_400_°C_where_the_cycles_give_no_growth": {"left_on_each_nm2": {"CCHCHC*": 4.0, "CCHCHCHC*": 0.41}}}, "r²SCAN+rVV10": {"outcomes": {"50 to 650 °C": "no growth of Rh, with solid C favoured"}, "°C": [100, 150, 200, 250, 300, 350, 400], "Rh in a cycle": [0, 0, 0, 0, 0, 0, 0], "Rh from the precursor alone, with no sink for its carbon": [0, 0, 0, 0, 0, 0, 0], "Rh from the precursor alone, if its residues can form solids, and its carbon graphite, with no barrier": [0.0059, 0, 0, 0, 0, 0, 2.4], "C left in broken ligands by its first dose": [17, 18, 18, 18, 18, 18, 18], "at_400_°C_where_the_cycles_give_no_growth": {"left_on_each_nm2": {"CCHCHC*": 3.1, "CCHCHCHC*": 1.1}}}, "optB88-vdW": {"outcomes": {"50 to 650 °C": "no growth of Rh, with solid C favoured"}, "°C": [100, 150, 200, 250, 300, 350, 400], "Rh in a cycle": [0, 0, 0, 0, 0, 0, 0], "Rh from the precursor alone, with no sink for its carbon": [0.018, 0, 0, 0, 0, 0, 0], "Rh from the precursor alone, if its residues can form solids, and its carbon graphite, with no barrier": [0.021, 0, 0, 0, 0, 0, 0], "where_the_layer_swings_from_cycle_to_cycle_so_that_the_last_ones'_mean_is_given": "500 °C", "C left in broken ligands by its first dose": [14, 17, 22, 21, 20, 20, 19], "at_400_°C_where_the_cycles_give_no_growth": {"left_on_each_nm2": {"CCHCHC*": 3.0, "CCHCHCHC*": 1.1, "CCHCHCHCCHCHC*": 0.15}}}, "RPBE": {"outcomes": {"50 to 250 °C": "no growth of Rh", "275 to 650 °C": "no growth of Rh, with solid C favoured"}, "°C": [100, 150, 200, 250, 300, 350, 400], "Rh in a cycle": [0, 0, 0, 0, 0, 0, 0], "Rh from the precursor alone, with no sink for its carbon": [0, 0, 0, 0, 0, 0, 0], "Rh from the precursor alone, if its residues can form solids, and its carbon graphite, with no barrier": [0, 0, 0, 0, 0, 0, 0], "C left in broken ligands by its first dose": [0, 0, 0, 0, 0, 0, 0], "at_400_°C_where_the_cycles_give_no_growth": {"left_on_each_nm2": {"C*": 2.0}, "most_limiting_step": "The face is still slowly filling with C, of which the doses remove less than they bring."}}, "rev-vdW-DF2, if every adsorbate crowds every other": {"50 to 650 °C": "no growth of Rh, with solid C favoured"}}, "one_simulated_cycle": {"about": "Cycle 100 of rev-vdW-DF2's simulation at 400 °C, on each nm². Only the largest amounts are given.", "doses": [{"dose": "Rh(acac)(cod)", "gases_given_off_less_taken_up": {}, "left_after_its_purge": {"CCHCHC*": 4.0, "CCHCHCHC*": 0.42}}, {"dose": "(CH3)3CNH2", "gases_given_off_less_taken_up": {}, "left_after_its_purge": {"CCHCHC*": 4.0, "CCHCHCHC*": 0.41}}]}, "simulated_window_up_to_400_°C": {"rev-vdW-DF2": "none", "r²SCAN+rVV10": "none", "optB88-vdW": "none", "RPBE": "none", "agreement": "No functional has one.", "rev-vdW-DF2, if every adsorbate crowds every other": "none"}}